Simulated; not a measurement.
{"formula": "GaCl3", "space_group": "C2/m", "property": "refractive index and optical absorption", "method": {"name": "r²SCAN+rVV10 by independent particles, moved to HSE06's gap, without excitons, local fields, phonons or spin–orbit coupling", "program": "dft", "known_error": "In our tests on three crystals of molecules or rare-gas atoms the refractive index was 6 to 9% too high, partly because their relaxed cells are denser than the measured ones."}, "notes": ["The onsets rest on HSE06's gap, which is too narrow in such crystals, and leave out excitons, which lower a real edge and so take back much of that error, or reverse it. In our two tests, that gap lay 0.3 and 0.4 eV above the measured edge of absorption.", "The remaining notes are on the crystal's structure and ground state.", "In a crystal of molecules, the gap in r²SCAN+rVV10 was typically 35 to 45% narrower than by G₀W₀ in our tests."], "values": {"refractive_index_at_long_wavelengths": 1.7, "electronic_permittivity": 2.88, "refractive_index_at_589_nm": 1.72, "refractive_index_at_589_nm_by_polarisation": {"along b": 1.68, "at 3° from a": 1.74, "nearly perpendicular to the ab plane": 1.76}, "birefringence_at_long_wavelengths": 0.074, "birefringence_at_589_nm": 0.079, "abbe_number": 40, "onset_of_direct_absorption_at_1_per_μm_eV": 5.67, "onset_above_band_gap_eV": 0.05, "onset_of_direct_absorption_at_10_per_μm_eV": 6.17, "direct_absorption_at_589_nm_per_μm": 0, "efficiency_of_an_ideal_solar_cell_0.5_μm_thick_by_direct_absorption_percent": 0.0}, "structure": {"cell": {"a": 11.917, "b": 6.742, "c": 6.959, "beta": 125.58}, "sites": [["Ga", "4i", 0.1599, 1, 0.0875], ["Cl", "4g", 0, 0.2414, 0], ["Cl", "4i", 0.1937, 1, 0.8192], ["Cl", "4i", 0.3231, 1, 0.4498]], "relaxed_in": "r²SCAN+rVV10", "starting_structure": "a calculated one from the Materials Project"}, "ground_state": {"method": "r²SCAN+rVV10", "program": "dft", "energy_above_hull_meV_per_atom": 0, "magnetic_order": "none"}, "notes_on_the_results": {"notes": ["Every transition is moved up by 0.91 eV, which makes the least direct gap 5.62 eV, as in HSE06. That is also its band gap, to within 0.02 eV.", "The transition across r²SCAN+rVV10's least direct gap, at Γ, is allowed: its Kane energy 2|p|²/m is 1.47 eV, as a mean over polarisations. Another strong transition lies only 0.08 eV higher, and isn't counted.", "Some polarisation reaches 1 per μm at 5.62 eV, and at 5.92 eV all of them do, a spread of 0.30 eV. The first polarisation lies along b and the last at 49° from c, 90° apart.", "Up to 13 eV, the mean ε₂, smoothed by 0.1 eV, has peaks of 1.9 at 6.7 eV, 4.1 at 8.5 eV, 5.0 at 9.4 eV and 4.6 at 11.2 eV.", "The remaining notes are on the crystal's structure and ground state.", "The crystal's relaxation began in space group P-1 with 8 atoms in the primitive cell, and ended within 0.03 Å of the higher symmetry of space group C2/m."]}, "run_times": {"this_property": ["HSE06 single point with band energies (8 atoms, 3×3×3 k-mesh, bands at 9 k-points): 18 s on 16 vCPUs (Intel Xeon).", "r²SCAN+rVV10 single point with independent-particle optics (8 atoms, 80 k-points, 75 bands, k·p interpolation between the k-points): 53 s on 4 vCPUs (Intel Xeon).", "r²SCAN+rVV10 single point with independent-particle optics (8 atoms, 80 k-points, 1 k-point for the optics, 23 empty bands): 42 s on 4 vCPUs (Intel Xeon).", "Together these used 11 vCPU-minutes."]}}